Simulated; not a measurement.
{"formula": "MgAg3", "space_group": "P6_3/mmc", "property": "optical response and colour of a metal", "method": {"name": "r²SCAN", "program": "dft", "known_error": "In our tests on 21 metals, its reflectance near 633 nm missed the measured one by 4 percentage points in the median, but by 19 to 28 in copper, TiN and AuAl₂, and in an earlier test by 38 in VN."}, "notes": ["The spectrum is that of independent particles, without local fields or spin–orbit coupling. The free electrons' damping isn't calculated, but taken as 0.1 eV. The transitions between bands are smeared by 0.1 eV, and their lifetimes, which would smooth peaks and dips, are left out.", "A reflectance is a flat surface's at normal incidence, and the colour is that of its mirror reflection in daylight. They and ε are means over polarisations. The film is free-standing and has that mean ε, and the sunlight is AM1.5G. The sphere is far smaller than the wavelength, and a value for a range is a mean over photon energy.", "r²SCAN puts the filled d bands of Ag too high, so any transitions from them begin too low, in a true metal by some tenths of an eV.", "The lowest plasmon is taken as the first energy at which ε₁ rises through zero with an ε₂ under 2, or under 5 if that zero is sharp. The strongest peak of energy loss can lie far higher."], "structure": {"cell": {"a": 5.832, "c": 4.741}, "sites": [["Mg", "2c", "1/3", "2/3", 0.25], ["Ag", "6h", 0.8335, 0.667, 0.25]], "relaxed_in": "r²SCAN", "starting_structure": "a calculated one from the Alexandria database"}, "values": {"unscreened_plasma_energy_of_free_electrons_eV": 8.08, "least_unscreened_plasma_energy_over_polarisations_eV": 7.7, "polarisation_of_plasmon_and_onset": "along c", "lowest_plasmon_eV": 3.44, "interband_onset_eV": null, "width_of_clear_window_above_plasmon_eV": 0.0, "reflectance_percent": {"450 nm": 89, "550 nm": 91, "633 nm": 93, "650 nm": 93}, "permittivity_at_633_nm": {"ε1": -22, "ε2": 4.3}, "interband_ε2": {"0.5 eV": 31, "0.75 eV": 18, "1 eV": 35, "1.25 eV": 27, "1.5 eV": 10, "2 eV": 3.2, "3 eV": 1.5, "5 eV": 3.6}, "plasmonic_quality_−ε1/ε2_at_633_nm": 5.1, "colour_CIELAB": {"L*": 96, "a*": 0, "b*": 2, "C*": 2}, "sunlight_absorbed_by_an_opaque_piece_percent": 11, "daylight_through_a_10_nm_film_percent": 43, "width_of_hyperbolic_range_eV": 0.0, "absorption_of_a_small_sphere_in_water_um2_per_um3": {"400 to 700 nm": 19, "700 to 1350 nm": 1.0}, "mean_interband_ε2_from_800_to_2500_nm": 24}, "ground_state": {"method": "r²SCAN", "program": "dft", "energy_above_hull_meV_per_atom": 0, "magnetic_order": "none"}, "notes_on_the_results": {"notes": ["The free electrons' plasma energy is 8.08 eV (7.7 across c and 8.8 along c). The plasmon is given for light polarised along c, where the crystal conducts best. With the transitions between bands, the lowest plasmon lies at 3.44 eV, where that polarisation's ε₁ rises through zero and ε₂, with the free electrons' part, is 1.8. By axis, the lowest plasmons are: 7.44 eV across c and 3.44 eV along c.", "Up to 8 eV, the mean ε₂ of the transitions between bands has local peaks of 38 at 1.1 eV and 3.6 at 4.9 eV. For light polarised along c, the ε₂ of the transitions between bands is already over 1 at 0.3 eV, the lowest energy that is looked at, so no onset is given. It is over 1 at the plasmon, so no clear window, in which it would stay under 1, opens there.", "Between 0.5 and 5 eV, a small sphere of it in water absorbs with its most prominent peak at 3.24 eV, where its cross-section for each volume is 172 μm² per μm³ and ε is −3.2 + 1.4i for the polarisation that absorbs most. The sphere's plasmon needs ε₁ near −3.5 and a small ε₂.", "From 3.44 eV to 3.62 eV, ε₁ is negative for one polarisation and positive for another, and that is the widest of several such stretches. But to count as hyperbolic it has to be larger in size than ε₂ in both, and no such range is 0.05 eV wide. Within that stretch it comes nearest at 3.52 eV, where ε is −2.9 + 2.1i across c and 1.2 + 3.7i along c."]}, "run_times": {"this_property": ["r²SCAN single point with independent-particle optics (8 atoms, 576 k-points, 110 bands, k·p interpolation between the k-points): 61 s on 4 vCPUs (AMD EPYC)."]}}